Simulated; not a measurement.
{"title": "On BaF₂(111), one Ba atom takes 2 acac in exchange for the surface's halide", "sort": "ligand exchange", "process": "A model of a step in thermal atomic layer etching. Materials and reagents are varied systematically, so this pair needn't be a known or workable etch.", "surface": "BaF₂(111). The reacting atom is one of the top Ba atoms, chosen for its low coordination. It starts with 7 F as neighbours, of which no F is terminal.", "notation": "Each energy is that of its equation's right side less the left, so it's negative where energy is released. What isn't in square brackets is a gas. acac is acetylacetonate.", "series": [{"series": "On fluorides and fluorinated surfaces, a metal atom takes 2 acac in exchange for the surface's halide", "what_changes": "the surface", "here": "BaF₂(111)"}, {"series": "On the (111) face of a fluorite difluoride, a metal atom takes 2 acac in exchange for the surface's halide", "what_changes": "the compound", "here": "BaF₂"}, {"series": "On BaF₂(111), one Ba atom takes 2 of an anionic ligand in exchange for the surface's halide", "what_changes": "the ligand", "here": "acac"}, {"series": "On BaF₂(111), one Ba atom takes one acac after another", "what_changes": "their number", "here": 2}, {"series": "On fluorides and fluorinated surfaces, a metal atom takes as many acac as its valence", "what_changes": "the surface", "here": "BaF₂(111)"}], "method": {"slab": "The slab was cut from the crystal, at r²SCAN+rVV10's lattice, as a stoichiometric and nonpolar one whose ending the learned potential PET-MAD chose. Both its sides were relaxed in r²SCAN+rVV10 before its lowest atoms were held. For this record DFT relaxed all but the 18 held atoms of the slab's 81 (Ba₂₇F₅₄), in a periodic cell of 13.07 by 13.07 Å at 60° (1.48 nm²) that is 27.5 Å high.", "dft": "Plane-wave PAW DFT in our DFT code, with a cutoff of 570 eV (around which the plane waves fade out), the Γ point alone, Gaussian smearing of 0.02 eV and a dipole correction. Each gas is one molecule in a box, at the same cutoff. Structures were converged on r²SCAN+rVV10's own forces, to 0.03 eV/Å unless a doubt says otherwise, by our optimiser, in which a learned potential only chooses the next point. Each energy is then a single point with a search for lower electronic states, magnetic ones included. The values in HSE06-D3(BJ), rev-vdW-DF2, RPBE and ωB97M-V are such single points on r²SCAN+rVV10's structures, and not those methods' own minima or saddles. RPBE has no dispersion term, so can put a state that dispersion binds, as it does a large adsorbed molecule, far too high.", "search": "Each changed surface was searched with the potential PET-MAD-S 1.6, learned from r²SCAN without spin, with D3(BJ) added, in 144 to 480 relaxations from random starts, short hot dynamics, ligands placed anew and hops of anions. Only forms in which every ligand is whole and bonded to the reacting atom, and no other metal atom has moved by over 1.6 Å, were counted. Those counts include a deeper search, from new starts and with more moves of anions, for the surface with 2 acac on its Ba atom and 2 F fewer and the surface without its Ba atom and 2 F. The vacancy was also searched without the limit on moves, which gained 0.1 eV at most. Molecules' shapes and spins were searched with the learned potential OrbMol-v2. DFT relaxed the lowest one or few of each, and its own lowest is given. A lower form may exist.", "crystal": "The bulk crystal is BaF₂ in the space group Fm-3m, relaxed in r²SCAN+rVV10, with a 6×6×6 mesh of k-points."}, "known_errors": ["This sort missed our check against the temperatures at which chlorosilanes and TiCl₄ begin to etch fluoride powders, which tests only an order. Over 17 cases, the energy of an atom's whole removal from one flat face in r²SCAN+rVV10 put 28 of 38 like pairs (74%) in the measured order, where the mark was 75% and chance gives 50%. Those cases rest on seven slabs, and no other ligand or sort of surface was tested.", "A search with twice the effort and another seed led DFT to a form of one of the changed surfaces over 0.1 eV lower in 11 of 46 repeated cases (by up to 1.33 eV). Those repeats were made without any deeper search. On halides, slabs with 1.5 to 2.1 times the atoms changed 12 cases' energies by 0.076 eV on average (2.1% of their mean size), and by at most 0.22. VASP, on the same structures and where it found the same total moments, changed 26 cases' energies by 0.035 eV on average (1.3% of their mean size), and by at most 0.18. A finer k-mesh changed 24 cases' energies by 0.007 eV on average (0.2% of their mean size), and by at most 0.08.", "With two or more ligands on the atom, one search alone can miss a far lower form. ", "Molecules and crystals passed our check of the changes between like cases, against measured or tabulated enthalpies, which include the vibrations that these energies lack. r²SCAN+rVV10's mean errors, with their shares of the enthalpies' mean size, were 0.17 eV (5%) for 19 sublimations of halides, 0.10 eV (9%) for 13 gaseous dimers and adducts, 0.31 eV (33%) for 9 gas reactions that each exchange two to four F for Cl (half of it from InF₃ alone) and 0.33 eV (35%) for 4 reactions that form gaseous acetylacetonates. In the first two groups its values mostly lie above the enthalpies. On r²SCAN+rVV10's structures the four shares were 4, 8, 50 and 52% in HSE06-D3(BJ); 11, 10, 39 and 46% in rev-vdW-DF2; 43, 42, 41 and 53% in RPBE; 4, 5, 35 and 24% in ωB97M-V.", "Energies are electronic ones, extrapolated to no smearing, with no zero-point, thermal or entropy terms and no spin–orbit coupling. They hold for this slab and coverage, and the slab's size wasn't varied for this case.", "These are differences between minima. No barrier was calculated, nor any decomposition of the ligands, and each gas is the one written molecule, though some would condense or form larger ones."], "values": [{"quantity": "energy to take up the last ligand from its acid", "definition": "[the surface with 1 acac on its Ba atom and 1 F fewer] + Hacac → [the surface with 2 acac on its Ba atom and 2 F fewer] + HF", "eV": {"r²SCAN+rVV10": 0.14, "HSE06-D3(BJ)": 0.09, "rev-vdW-DF2": 0.26, "RPBE": 1.13, "ωB97M-V": 0.02}, "agreement": "The 4 methods with dispersion agree on the sign, and span 0.24 eV, or 171% of r²SCAN+rVV10's value. RPBE, without dispersion, has the same sign as r²SCAN+rVV10."}, {"quantity": "energy for the atom to leave with its ligands", "definition": "[the surface with 2 acac on its Ba atom and 2 F fewer] → [the surface without its Ba atom and 2 F] + Ba(acac)₂", "eV": {"r²SCAN+rVV10": 5.14, "HSE06-D3(BJ)": 5.02, "rev-vdW-DF2": 4.53, "RPBE": 1.93, "ωB97M-V": 5.31}, "agreement": "The 4 methods with dispersion agree on the sign, and span 0.78 eV, or 15% of r²SCAN+rVV10's value. RPBE, without dispersion, has the same sign as r²SCAN+rVV10."}, {"quantity": "energy for the atom to leave as its plain halide", "definition": "[the starting surface] → [the surface without its Ba atom and 2 F] + BaF₂", "eV": {"r²SCAN+rVV10": 5.99, "HSE06-D3(BJ)": 5.87, "rev-vdW-DF2": 5.5, "RPBE": 4.29, "ωB97M-V": 6.19}, "agreement": "The 4 methods with dispersion agree on the sign, and span 0.69 eV, or 12% of r²SCAN+rVV10's value. RPBE, without dispersion, has the same sign as r²SCAN+rVV10."}, {"quantity": "energy of the whole removal from this site", "definition": "[the starting surface] + 2 Hacac → [the surface without its Ba atom and 2 F] + Ba(acac)₂ + 2 HF", "eV": {"r²SCAN+rVV10": 5.53, "HSE06-D3(BJ)": 5.3, "rev-vdW-DF2": 5.18, "RPBE": 4.09, "ωB97M-V": 5.5}, "agreement": "The 4 methods with dispersion agree on the sign, and span 0.35 eV, or 6% of r²SCAN+rVV10's value. RPBE, without dispersion, has the same sign as r²SCAN+rVV10."}, {"quantity": "energy of the whole removal from the bulk crystal", "definition": "[one Ba atom's share of the bulk crystal] + 2 Hacac → Ba(acac)₂ + 2 HF", "eV": {"r²SCAN+rVV10": 3.59, "HSE06-D3(BJ)": 3.45, "rev-vdW-DF2": 3.37, "RPBE": 2.58, "ωB97M-V": 3.45}, "agreement": "The 4 methods with dispersion agree on the sign, and span 0.22 eV, or 6% of r²SCAN+rVV10's value. RPBE, without dispersion, has the same sign as r²SCAN+rVV10."}, {"quantity": "energy to take up the last ligand from another reagent", "definition": "[the surface with 1 acac on its Ba atom and 1 F fewer] + Sn(acac)₂ → [the surface with 2 acac on its Ba atom and 2 F fewer] + SnF(acac)", "eV": {"r²SCAN+rVV10": -0.09, "HSE06-D3(BJ)": -0.14, "rev-vdW-DF2": 0.0, "RPBE": 0.56, "ωB97M-V": -0.12}, "agreement": "The 4 methods with dispersion span 0.14 eV. RPBE, without dispersion, has the opposite sign to r²SCAN+rVV10."}, {"quantity": "energy of the whole removal from this site by that reagent", "definition": "[the starting surface] + 2 Sn(acac)₂ → [the surface without its Ba atom and 2 F] + Ba(acac)₂ + 2 SnF(acac)", "eV": {"r²SCAN+rVV10": 5.08, "HSE06-D3(BJ)": 4.84, "rev-vdW-DF2": 4.66, "RPBE": 2.96, "ωB97M-V": 5.2}, "agreement": "The 4 methods with dispersion agree on the sign, and span 0.54 eV, or 11% of r²SCAN+rVV10's value. RPBE, without dispersion, has the same sign as r²SCAN+rVV10."}], "states": {"about": "All of these are r²SCAN+rVV10's, unless a key names another method. An atom's number is its place in the cell, and a bonded neighbour is any atom within about 1.3 times the sum of the covalent radii. A slab's gap and edges are those of the whole thin slab at its k-points, surface states and underside included, so they aren't the material's own. Where a molecule has no bound empty level, its LUMO is a state of its box. The dipole is the whole cell's, and is positive where its positive end is on top. Numbers differ from state to state. Positions are those of the reacting atom, its ligands and their bonded neighbours, or of the atoms around a vacancy, with the vacuum along +z.", "each": [{"state": "the starting surface", "formula": "Ba₂₇F₅₄", "bonded_neighbours_Å": {"Ba26": "F46 2.64, F64 2.64, F66 2.64, F72 2.64, F37 2.67, F51 2.67, F59 2.68"}, "bonds_that_tie_it_to_the_surface_Å": {"Ba26": [2.64, 2.64, 2.64, 2.64, 2.67, 2.67, 2.68]}, "bader_charges_e": {"Ba26": 1.72}, "gap_eV": {"r²SCAN+rVV10": 6.94, "HSE06-D3(BJ)": 7.97}, "band_edges_from_the_vacuum_eV": {"r²SCAN+rVV10": {"highest_filled": -7.68, "lowest_empty": -0.74}, "HSE06-D3(BJ)": {"highest_filled": -8.71, "lowest_empty": -0.74}}, "dipole_e_Å": 0.0, "positions_Å": "Ba26 4.36 7.55 13.90; F37 2.18 8.80 12.99; F46 4.36 7.55 11.26; F51 6.54 8.80 12.99; F59 4.36 5.03 12.99; F64 4.36 10.06 14.69; F66 2.18 6.29 14.70; F72 6.53 6.29 14.69"}, {"state": "the surface with 1 acac on its Ba atom and 1 F fewer", "formula": "Ba₂₇C₅H₇O₂F₅₃", "other_starts_relaxed_by_dft_lie_higher_by_eV": [0.0, 0.0, 0.12], "bonded_neighbours_Å": {"Ba26": "F37 2.60, F46 2.60, F66 2.61, F64 2.63, F59 2.64, F51 2.66, O81 2.76"}, "bonds_that_tie_it_to_the_surface_Å": {"Ba26": [2.6, 2.6, 2.61, 2.63, 2.64, 2.66]}, "ligands'_bonds_to_metal_atoms_Å": ["acac: O81–Ba19 2.94, O81–Ba20 3.01, O81–Ba26 2.76, O87–Ba19 2.94, O87–Ba20 3.14, O87–Ba21 2.98"], "rise_from_its_starting_place_Å": -0.07, "bader_charges_e": {"Ba26": 1.7, "O81": -1.29, "O87": -1.25, "sum over the ligands": -0.86}, "gap_eV": {"r²SCAN+rVV10": 3.77, "HSE06-D3(BJ)": 4.66}, "dipole_e_Å": 0.18}, {"state": "the surface with 2 acac on its Ba atom and 2 F fewer", "formula": "Ba₂₇C₁₀H₁₄O₄F₅₂", "other_starts_relaxed_by_dft_lie_higher_by_eV": [0.0, 0.05, 0.05], "bonded_neighbours_Å": {"Ba26": "F65 2.54, F37 2.63, F59 2.67, F46 2.70, F51 2.73, O94 2.88, O100 2.91, O86 3.05, O80 3.14, C81 3.29, C84 3.31, C83 3.36"}, "bonds_that_tie_it_to_the_surface_Å": {"Ba26": [2.54, 2.63, 2.67, 2.7, 2.73]}, "ligands'_bonds_to_metal_atoms_Å": ["acac: O80–Ba19 2.96, O80–Ba25 3.02, O80–Ba26 3.14, O86–Ba19 2.94, O86–Ba20 2.78, O86–Ba26 3.05", "acac: O94–Ba22 3.01, O94–Ba24 3.26, O94–Ba26 2.88, O100–Ba24 3.04, O100–Ba26 2.91, O100–Ba27 2.78"], "rise_from_its_starting_place_Å": 0.08, "bader_charges_e": {"Ba26": 1.7, "O80": -1.25, "O86": -1.29, "O94": -1.25, "O100": -1.29, "sum over the ligands": -1.72}, "gap_eV": {"r²SCAN+rVV10": 3.69, "HSE06-D3(BJ)": 4.57}, "band_edges_from_the_vacuum_eV": {"r²SCAN+rVV10": {"highest_filled": -5.39, "lowest_empty": -1.69}, "HSE06-D3(BJ)": {"highest_filled": -5.86, "lowest_empty": -1.29}}, "dipole_e_Å": 0.3, "positions_Å": "Ba19 6.46 3.78 14.01; Ba20 8.81 7.57 13.84; Ba22 0.04 7.58 13.92; Ba24 2.11 11.32 13.95; Ba25 2.25 3.75 13.92; Ba26 4.23 7.53 13.97; Ba27 6.63 11.35 13.82; F37 2.23 8.89 12.93; F46 4.35 7.56 11.27; F51 6.49 8.76 13.07; F59 4.45 5.08 12.93; F65 2.10 6.20 14.38; O80 4.35 4.94 15.74; C81 4.23 5.71 16.71; C82 2.96 5.64 17.52; C83 5.20 6.69 17.08; C84 6.40 6.94 16.40; C85 7.36 7.94 17.00; O86 6.74 6.40 15.29; H87 2.16 6.04 16.88; H88 3.00 6.22 18.44; H89 2.73 4.60 17.74; H90 5.00 7.27 17.97; H91 8.33 7.45 17.16; H92 7.01 8.33 17.96; H93 7.53 8.77 16.32; O94 2.22 8.61 15.74; C95 2.17 9.31 16.77; C96 0.95 9.17 17.65; C97 3.16 10.26 17.15; C98 4.31 10.56 16.42; C99 5.32 11.50 17.04; O100 4.58 10.12 15.25; H101 0.10 9.56 17.08; H102 0.76 8.11 17.83; H103 1.03 9.70 18.60; H104 3.03 10.75 18.10; H105 5.04 11.82 18.04; H106 6.29 11.00 17.09; H107 5.45 12.40 16.42"}, {"state": "Hacac", "formula": "C₅H₈O₂", "bonded_neighbours_Å": {"H1": "O8 1.03"}, "bader_charges_e": {"H1": 0.65, "O8": -1.2}}, {"state": "HF", "formula": "HF", "bonded_neighbours_Å": {"H1": "F2 0.92"}, "bader_charges_e": {"H1": 0.72, "F2": -0.72}}, {"state": "the surface without its Ba atom and 2 F", "formula": "Ba₂₆F₅₂", "other_starts_relaxed_by_dft_lie_higher_by_eV": [0.3, 0.53], "bonded_neighbours_Å": {"F36": "Ba22 2.51, Ba24 2.61, Ba5 2.62", "F50": "Ba20 2.52, Ba26 2.61, Ba12 2.62", "F58": "Ba25 2.57, Ba19 2.57, Ba16 2.67", "F45": "Ba16 2.54, Ba5 2.54, Ba12 2.54", "F62": "Ba24 2.49, Ba26 2.49", "Ba22": "F36 2.51, F52 2.56, F28 2.57, F65 2.59, F43 2.64, F67 2.64", "Ba20": "F50 2.52, F52 2.55, F51 2.57, F64 2.59, F69 2.64, F67 2.64", "Ba25": "F56 2.52, F61 2.56, F58 2.57, F63 2.59, F66 2.63, F43 2.64"}, "gap_eV": {"r²SCAN+rVV10": 5.94, "HSE06-D3(BJ)": 6.9}, "dipole_e_Å": 0.22, "positions_Å": "Ba20 8.79 7.68 13.81; Ba22 13.00 7.68 13.81; Ba25 15.29 3.61 13.82; F36 15.06 8.87 12.99; F45 17.43 7.53 10.93; F50 6.73 8.87 12.99; F58 17.43 4.80 13.03; F62 17.43 10.73 15.13"}, {"state": "Ba(acac)₂", "formula": "BaC₁₀H₁₄O₄", "bonded_neighbours_Å": {"Ba1": "O2 2.54, O22 2.54, O16 2.54, O8 2.54"}, "bader_charges_e": {"Ba1": 1.71, "O2": -1.29, "O8": -1.29, "O16": -1.29, "O22": -1.29}, "homo_lumo_gap_eV": {"r²SCAN+rVV10": 3.64, "HSE06-D3(BJ)": 4.4}, "positions_Å": "Ba1 10.92 9.06 11.53; O2 11.60 9.37 9.11; C3 12.58 9.03 8.38; C4 12.52 9.47 6.94; C5 13.70 8.30 8.81; C6 13.94 7.80 10.11; C7 15.21 7.03 10.36; O8 13.16 7.95 11.10; H9 11.62 9.06 6.48; H10 12.42 10.56 6.91; H11 13.40 9.17 6.37; H12 14.46 8.10 8.07; H13 15.85 6.96 9.48; H14 15.76 7.50 11.17; H15 14.95 6.02 10.70; O16 8.76 8.29 12.62; C17 7.98 8.73 13.52; C18 6.78 7.88 13.83; C19 8.15 9.93 14.23; C20 9.20 10.86 14.08; C21 9.19 12.09 14.95; O22 10.17 10.75 13.28; H23 6.15 8.29 14.61; H24 7.11 6.88 14.12; H25 6.19 7.76 12.92; H26 7.39 10.17 14.97; H27 8.35 12.13 15.64; H28 9.17 12.98 14.30; H29 10.12 12.14 15.51"}, {"state": "BaF₂", "formula": "BaF₂", "bonded_neighbours_Å": {"Ba1": "F3 2.21, F2 2.21"}, "bader_charges_e": {"Ba1": 1.63, "F3": -0.81}}, {"state": "Sn(acac)₂", "formula": "SnC₁₀H₁₄O₄", "bonded_neighbours_Å": {"Sn1": "O8 2.15, O22 2.15, O2 2.26, O16 2.26"}, "bader_charges_e": {"Sn1": 1.45, "O22": -1.25}}, {"state": "SnF(acac)", "formula": "SnC₅H₇O₂F", "bonded_neighbours_Å": {"Sn1": "F2 1.96, O9 2.13, O3 2.13"}, "bader_charges_e": {"Sn1": 1.44, "F2": -0.76, "O9": -1.25}}]}, "run_times": ["r²SCAN+rVV10 relaxation in our DFT code, with the learned potential PET-MAD choosing the steps, 15 runs (78 to 107 atoms): 27 to 253 s each on 16 vCPUs (AMD EPYC, Intel Xeon).", "r²SCAN+rVV10 single point in our DFT code, with a search for lower electronic states, 15 runs (78 to 107 atoms): 38 to 280 s each on 16 vCPUs (AMD EPYC, AMD EPYC 9755, Intel Xeon).", "search for low forms with the learned potential PET-MAD and D3(BJ), 7 runs (78 to 107 atoms): 840 to 3,232 s each on 16 vCPUs (AMD EPYC, Intel Xeon).", "search for low forms with the learned potential PET-MAD and D3(BJ) (81 atoms): 1,353 s on 32 vCPUs (AMD EPYC).", "rev-vdW-DF2 single point in our DFT code, with a search for lower electronic states, 5 runs (78 to 107 atoms): 28 to 101 s each on 16 vCPUs (AMD EPYC, Intel Xeon).", "RPBE single point in our DFT code, with a search for lower electronic states, 5 runs (78 to 107 atoms): 19 to 102 s each on 16 vCPUs (AMD EPYC, Intel Xeon).", "HSE06-D3(BJ) single point in our DFT code, with a search for lower electronic states, 2 runs (78 to 81 atoms): 11 to 14 s each on one H200.", "ωB97M-V single point in our DFT code, with a search for lower electronic states, 3 runs (78 to 81 atoms): 24 to 29 s each on one H200.", "HSE06-D3(BJ) single point in our DFT code, with a search for lower electronic states, 2 runs (94 to 107 atoms): 972 to 1,643 s each on 16 vCPUs (Intel Xeon).", "ωB97M-V single point in our DFT code, with a search for lower electronic states, 2 runs (94 to 107 atoms): 995 to 2,267 s each on 16 vCPUs (AMD EPYC, Intel Xeon).", "search for a molecule's low forms with the learned potential OrbMol-v2, 6 runs (2 to 29 atoms): 9 to 932 s each on 8 vCPUs (AMD EPYC, Intel Xeon).", "r²SCAN+rVV10 relaxation of a molecule in our DFT code, with the learned potential OrbMol-v2 choosing the steps, 6 runs (2 to 29 atoms): 12 to 823 s each on 16 vCPUs (AMD EPYC, Intel Xeon).", "r²SCAN+rVV10 single point of a molecule in our DFT code, with a search for lower electronic states, 4 runs (2 to 16 atoms): 32 to 53 s each on 8 vCPUs (AMD EPYC).", "rev-vdW-DF2 single point of a molecule in our DFT code, with a search for lower electronic states, 4 runs (2 to 16 atoms): 18 to 34 s each on 8 vCPUs (AMD EPYC).", "RPBE single point of a molecule in our DFT code, with a search for lower electronic states, 4 runs (2 to 16 atoms): 9 to 20 s each on 8 vCPUs (AMD EPYC).", "HSE06-D3(BJ) single point of a molecule in our DFT code, with a search for lower electronic states, 3 runs (15 to 29 atoms): 13 to 19 s each on one H200.", "ωB97M-V single point of a molecule in our DFT code, with a search for lower electronic states, 3 runs (15 to 29 atoms): 21 to 29 s each on one H200.", "HSE06-D3(BJ) single point of a molecule in our DFT code, with a search for lower electronic states, 2 runs (2 to 3 atoms): 19 to 23 s each on 8 vCPUs (AMD EPYC).", "ωB97M-V single point of a molecule in our DFT code, with a search for lower electronic states, 2 runs (2 to 3 atoms): 58 to 66 s each on 8 vCPUs (AMD EPYC).", "HSE06-D3(BJ) single point in our DFT code, with a search for lower electronic states (78 atoms): 15 s on one H100.", "r²SCAN+rVV10 single point of a molecule in our DFT code, with a search for lower electronic states, 2 runs (29 atoms): 47 to 91 s each on 16 vCPUs (AMD EPYC, Intel Xeon).", "rev-vdW-DF2 single point of a molecule in our DFT code, with a search for lower electronic states, 2 runs (29 atoms): 32 to 155 s each on 16 vCPUs (AMD EPYC, Intel Xeon).", "RPBE single point of a molecule in our DFT code, with a search for lower electronic states, 2 runs (29 atoms): 17 to 57 s each on 16 vCPUs (AMD EPYC).", "HSE06-D3(BJ) single point of a molecule in our DFT code, with a search for lower electronic states (29 atoms): 105 s on 16 vCPUs (AMD EPYC).", "a run of our DFT code that needed more memory (29 atoms): 247 s on 16 vCPUs (Intel Xeon).", "ωB97M-V single point of a molecule in our DFT code, with a search for lower electronic states (29 atoms): 37 s on one H100.", "r²SCAN+rVV10 single point of the bulk crystal in our DFT code, with a search for lower electronic states (3 atoms): 4 s on 16 vCPUs (AMD EPYC).", "rev-vdW-DF2 single point of the bulk crystal in our DFT code, with a search for lower electronic states (3 atoms): 3 s on 16 vCPUs (AMD EPYC).", "RPBE single point of the bulk crystal in our DFT code, with a search for lower electronic states (3 atoms): 4 s on 16 vCPUs (AMD EPYC).", "HSE06-D3(BJ) single point of the bulk crystal in our DFT code, with a search for lower electronic states (3 atoms): 32 s on 16 vCPUs (AMD EPYC).", "ωB97M-V single point of the bulk crystal in our DFT code, with a search for lower electronic states (3 atoms): 19 s on one H200."]}